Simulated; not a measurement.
{"formula": "Mn2B", "space_group": "Fddd", "property": "a calculation that gave no result", "of": {"calculation": "magnetocrystalline anisotropy", "settings": {"functional": "r2SCAN", "self-consistent": false}}, "method": {"name": "magnetocrystalline anisotropy, for the crystal as relaxed in r²SCAN", "program": "dft"}, "notes": ["The remaining notes are on the crystal's structure and ground state.", "r²SCAN can give a metal moments that are too large, or that the real one lacks, and can choose the wrong order."], "structure": {"origin_choice": 2, "cell": {"a": 4.151, "b": 7.273, "c": 14.563}, "sites": [["Mn", "16f", 0.125, 0.2936, 0.125], ["Mn", "16g", 0.125, 0.125, 0.5436], ["B", "16g", 0.125, 0.125, 0.0003]], "relaxed_in": "r²SCAN", "starting_structure": "a calculated one from the Open Quantum Materials Database"}, "ground_state": {"method": "r²SCAN", "program": "dft", "energy_above_hull_meV_per_atom": 37, "magnetic_order": "antiferromagnetic"}, "notes_on_the_results": {"notes": ["The anisotropy is not settled, since the spins' response to spin–orbit coupling comes out unstable. An unstable response may be the method's fault, or the calculated collinear order may be no minimum."]}, "run_times": {"this_calculation": ["r²SCAN single point with force-theorem magnetic anisotropy, stopped by an error, 3 runs (12 atoms, 324 k-points, spin-polarised): 53 s to 1.7 min each on 16 vCPUs (AMD EPYC), summing to 4.2 min."]}}